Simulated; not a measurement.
{"formula": "GdTiO3", "space_group": "Pnma", "property": "pair of antisites", "of": {"defect": "Gd and Ti on each other's sites", "charge": 0}, "method": {"name": "r²SCAN+U (U = 1.4 eV on Ti) supercell, relaxed in a fixed cell", "program": "dft", "known_error": "It wasn't checked against measurement; in seven tests a larger cell changed it by up to 0.34 eV, and may change it by more where the two atoms aren't neighbours or leave their sites."}, "notes": ["Two nearby atoms of unlike elements, from among Gd and Ti, were exchanged in a ferrimagnetic supercell of 80 atoms that repeats every 10.8 Å, and all atoms were relaxed in the fixed cell.", "Only the neutral defect was calculated, though in a crystal with a gap a charged one may cost less.", "The remaining notes are on the crystal's structure and ground state.", "In our tests on oxides, the gap in r²SCAN with a U missed measured ones by 0.5 eV on average, and was about as often too wide as too narrow.", "r²SCAN+U can choose the wrong magnetic order, or give one to a crystal that really has none."], "caution": "Some of these results are doubtful; see the notes after them.", "structure": {"cell": {"a": 5.747, "b": 7.658, "c": 5.39}, "sites": [["Gd", "4c", 0.0733, 0.25, 0.4778], ["Ti", "4a", 0, 0, 0], ["O", "4c", 0.4643, 0.25, 0.6157], ["O", "8d", 0.1921, 0.5551, 0.6933]], "relaxed_in": "r²SCAN+U (U = 1.4 eV on Ti)", "starting_structure": "a calculated one from the Materials Project"}, "values": {"energy_to_exchange_two_nearby_atoms_eV": 2.6}, "ground_state": {"method": "r²SCAN+U", "program": "dft", "energy_above_hull_meV_per_atom": 0, "magnetic_order": "ferrimagnetic"}, "notes_on_the_results": {"notes": ["The cheapest pair is Gd–Ti (3.24 Å), whose exchange takes 2.60 eV.", "The mean distance to the atoms that were nearest to each site goes from 2.39 to 2.36 Å with Ti on Gd's site (6 O, which end at 1.99 to 3.33 Å) and from 2.05 to 2.23 Å with Gd on Ti's site (6 O). The distances that shorten by 0.4 Å or more, to under 3.6 Å, are 1 O–Ti from 2.70 to 2.26 Å, 1 O–Ti from 3.66 to 3.22 Å and 1 O–O from 3.57 to 3.06 Å.", "The exchanged atoms' moments: Ti −0.7 μB, against −0.7 on its own site; Gd +6.8 μB, against +6.8 on its own site. Each is counted in a sphere whose size follows the atom's shortest bond, so part of a change can come from that. The crystal's gap in r²SCAN+U is 1.10 eV, and the swap leaves no level deep in it, and no free electrons or holes.", "With a U, electrons can settle in several states. Those beside the swap weren't fully searched, and no start moved an electron between atoms, so a lower state may have been missed.", "A learned potential (PET-OMat) gave DFT its first guesses, and found no other low minimum by pushing the atoms around this pair, leaving aside any in which it goes back. Also relaxed: Gd–Ti (3.11 Å), 0.04 eV higher; Gd–Ti (3.43 Å) from a pushed guess, 0.25 eV higher; Gd–Ti (3.43 Å) from its first guess, 0.34 eV higher.", "The remaining notes are on the crystal's structure and ground state.", "The lowest calculated mixture of competing phases rests on the fitted energy of Ti, with which that metal's compounds are usually off by 0.1 eV for each of its atoms, and seldom by over 0.3. Alloys and other metal-rich compounds of Ti are left out in r²SCAN+U, and one of them might lower the mixture."]}, "run_times": {"this_property": ["The learned potential PET-OMat, relaxations of a supercell with an antisite pair (80 atoms, 3 defect positions): 59 s on 16 vCPUs (AMD EPYC).", "r²SCAN+U relaxation in a fixed cell, 5 runs (80 atoms, 8 k-points, spin-polarised): from 2.1 min (5 steps) to 5.0 min (11 steps) on 16 vCPUs (AMD EPYC), summing to 17 min.", "r²SCAN+U single point, 10 runs (80 atoms, spin-polarised): from 83 s to 3.6 min (both of those: 8 k-points) on 16 vCPUs, summing to 18 min.", "r²SCAN+U single point, 2 runs (20 atoms, spin-polarised): 20 s (32 k-points) and 28 s (64 k-points) on 4 vCPUs (AMD EPYC).", "Together these used 9.8 vCPU-hours.", "Its runs, timed or not, include those on the perfect crystal."]}}